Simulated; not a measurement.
{"formula": "Zn3Ga6Sn", "space_group": "Cmc2_1", "property": "relaxed structure and formation energy", "method": {"name": "r²SCAN", "program": "dft", "known_error": "On alloys and other crystals with few anions or none in our tests, it missed measured formation enthalpies by 0.05 eV per atom and volumes by 1.5% on average. Its competing phases and elements may have used any of our builds. Put on one zero, their energies agreed within 0.13 meV per atom in nine of ten, but about one magnetic run in fifty ended in another state."}, "notes": ["The values with spin–orbit coupling rest on a further run, with no atom moved. All the others leave it out.", "The hull is built from a list of measured and predicted phases of these elements, in the same method. Most of those were relaxed by a learned potential and then loosely by DFT, which in a few left the potential's cell as it was.", "The states at the Fermi level are averaged over about 0.1 eV.", "A label such as Zn1 counts that element's sites, in the structure's order.", "The formation energy is relative to hcp Zn, α-Ga and grey Sn.", "Our list of phases has no other structure of this formula, so none was compared.", "r²SCAN puts grey tin, the reference for Sn, about 0.1 eV per atom too far below white tin, the metal (against the real difference in Mehl et al., arXiv:2010.07168). So a metal's formation energy can be about 0.1 eV too high for each Sn atom, as our fit to measured intermetallics also finds, with a wide scatter. That changes its energy above the hull only where elemental Sn is a competing phase."], "caution": "Some of these results are doubtful; see the notes after them.", "values": {"formation_energy_eV_per_atom": 0.112, "energy_above_hull_meV_per_atom": 112, "cohesive_energy_eV_per_atom": 2.36, "band_gap_eV": 0.0, "states_at_fermi_level_per_eV_per_atom": 0.33, "unenhanced_sommerfeld_coefficient_mJ_per_K2_per_mol_of_atoms": 0.77, "density_g_per_cm3": 6.5, "volume_Å3_per_atom": 18.73, "magnetic_order": "none", "formation_energy_with_spin_orbit_eV_per_atom": 0.113, "band_gap_with_spin_orbit_eV": 0.0, "states_at_fermi_level_with_spin_orbit_per_eV_per_atom": 0.33, "dimensions_of_bonding": 3, "is_polar": true, "nearest_neighbours_Å": {"Zn–Ga": 2.59, "Ga–Ga": 2.65, "Ga–Sn": 2.8}, "neighbours": {"Zn1": "5 Ga (4 at 2.59 and 1 at 2.76 Å), 2 Zn at 2.68 Å and 1 Sn at 3.40 Å", "Zn2": "7 Ga at 2.63 to 3.00 Å, 2 Zn at 2.68 and 2.78 Å and 1 Sn at 3.40 Å", "Ga1": "6 Ga (2 at 2.68, 2 at 2.85 and 2 at 2.95 Å) and 3 Zn (2 at 2.73 and 1 at 2.76 Å)", "Ga2": "4 Zn (2 at 2.71 and 2 at 2.72 Å), 4 Ga (2 at 2.72 and 2 at 3.15 Å) and 1 Sn at 2.87 Å", "Ga3": "4 Zn (2 at 2.59, 1 at 2.63 and 1 at 2.69 Å), 4 Ga at 2.65 to 2.91 Å and 1 Sn at 3.38 Å", "Ga4": "2 Zn at 2.65 and 3.00 Å, 4 Ga at 2.65 to 3.15 Å and 2 Sn at 2.80 and 2.84 Å", "Sn": "7 Ga (5 at 2.80 to 2.87 and 2 at 3.38 Å) and 3 Zn at 3.40 Å"}, "lowest_mixture_of_other_formulas": [{"formula": "Ga", "share_of_atoms": 0.6}, {"formula": "Zn", "share_of_atoms": 0.3}, {"formula": "Sn", "share_of_atoms": 0.1}], "energy_above_that_mixture_meV_per_atom": 112}, "structure": {"cell": {"a": 7.666, "b": 12.21, "c": 8.002}, "sites": [["Zn", "4a", 0, -0.0101, 0], ["Zn", "8b", 0.1813, 0.407, 0.0532], ["Ga", "4a", 0, 0.2145, 0.0438], ["Ga", "4a", 0, 0.4707, 0.3294], ["Ga", "8b", 0.1895, 0.0623, 0.2448], ["Ga", "8b", 0.2397, 0.2282, 0.8014], ["Sn", "4a", 0, 0.2866, 0.5528]], "relaxed_in": "r²SCAN", "before_relaxation": {"source": "a calculated one from the Alexandria database", "space_group": "Cmc2_1", "cell": {"a": 7.478, "b": 12.349, "c": 8.386}, "sites": [["Zn", "4a", 0, 0.0083, 0], ["Zn", "8b", 0.1918, 0.4149, 0.0678], ["Ga", "4a", 0, 0.2349, 0.1089], ["Ga", "4a", 0, 0.4718, 0.3442], ["Ga", "8b", 0.195, 0.0793, 0.2606], ["Ga", "8b", 0.2097, 0.1934, 0.8432], ["Sn", "4a", 0, 0.2904, 0.5843]]}}, "notes_on_the_results": {"notes": ["DFT reaches this structure both by itself and after a learned potential has taken the relaxation's first steps. No distortion of lower symmetry was looked for, except any that an order of spins or orbitals brings, so the crystal may be unstable against one.", "The crystal's relaxation moved far from the starting structure.", "No lower state came from starting with parallel spins."]}, "run_times": {"relaxation_and_ground_state": ["The learned potential PET-MAD, first guess at the structure, which DFT may not use (20 atoms): 12 s on 4 vCPUs (AMD EPYC).", "r²SCAN single point, 4 runs (20 atoms): from 54 s (96 k-points, light settings) to 84 s (36 k-points, spin-polarised) on 4 vCPUs (Intel Xeon), summing to 4.6 min.", "r²SCAN single point, 6 runs (20 atoms): from 13 s (96 k-points, spin-polarised, light settings) to 34 s (240 k-points) on 16 vCPUs, summing to 2.4 min.", "r²SCAN relaxation, 5 runs (20 atoms): from 26 s (48 k-points, 7 steps) to 2.3 min (240 k-points, 10 steps) on 16 vCPUs (Intel Xeon), summing to 5.3 min.", "r²SCAN single point with band energies (20 atoms, 128 k-points, bands at 108 k-points): 77 s on 16 vCPUs (Intel Xeon).", "r²SCAN single point with density of states (20 atoms, 48 k-points, 384-point k-mesh for the density of states): 31 s on 16 vCPUs (Intel Xeon).", "r²SCAN+SOC single point with density of states (20 atoms, 48 k-points, 384-point k-mesh for the density of states): 90 s on 16 vCPUs (Intel Xeon).", "Together these used 3.3 vCPU-hours."]}}